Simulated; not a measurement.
{"formula": "Na2Ga2GeS6", "space_group": "Fdd2", "property": "band gap under pressure", "method": {"name": "r²SCAN, from cells of slightly less and more volume with the shape and atoms relaxed, at 0 K", "program": "dft", "known_error": "In our tests of r²SCAN on nine mostly stiff crystals without moments, the gap's dE/d ln V was on average 1.0 eV from the measured one and its dE/dP 7 meV per GPa, though a soft crystal's error per GPa can be many times that."}, "notes": ["The remaining notes are on the crystal's structure and ground state.", "The gap in r²SCAN is typically 20 to 30% too narrow, by our tests."], "structure": {"cell": {"a": 12.588, "b": 22.667, "c": 7.322}, "sites": [["Na", "16b", 0.0834, 0.2049, 0], ["Ga", "16b", 0.1092, 0.1171, 0.538], ["Ge", "8a", 0, 0, 0.2536], ["S", "16b", 0.0502, 0.4251, 0.5806], ["S", "16b", 0.0643, 0.3612, 0.0689], ["S", "16b", 0.1109, 0.2735, 0.6763]], "relaxed_in": "r²SCAN", "starting_structure": "a measured one from the Crystallography Open Database"}, "values": {"gap_slope_with_pressure_meV_per_GPa": 74.4, "gap_slope_with_log_volume_eV": -2.01, "least_direct_gap_slope_with_log_volume_eV": -2.01, "hydrostatic_bulk_modulus_GPa": 27.1}, "ground_state": {"method": "r²SCAN", "program": "dft", "energy_above_hull_meV_per_atom": 0, "band_gap_eV": 3.25, "magnetic_order": "none"}, "notes_on_the_results": {"notes": ["With 2% less and more volume (steps of 0.02 in ln V), and the shape and atoms relaxed, the pressure changes by +0.57 and −0.52 GPa, which is a bulk modulus of 27.1 GPa. Each 1% of volume changes a by 0.05%, b by 0.35% and c by 0.61%.", "The r²SCAN gap changes by +40 meV when squeezed and by −41 meV when stretched, so dE/d ln V is −2.01 eV and dE/dP is 74.4 meV per GPa.", "The gap stays direct, so the least direct gap has nearly the same slope."]}, "run_times": {"this_property": ["r²SCAN relaxation in a fixed cell, 6 runs (22 atoms, 75 k-points): from 28 s to 38 s (both of those: 3 steps) on 16 vCPUs, summing to 3.1 min.", "r²SCAN single point with band energies, 3 runs (22 atoms, bands at 22 k-points): from 7 s (20 k-points) to 12 s (18 k-points) on 16 vCPUs, summing to 28 s.", "Together these used 58 vCPU-minutes."]}}